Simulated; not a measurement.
{"formula": "MgI2", "space_group": "P-3m1", "property": "relaxed structure and ground state", "method": {"name": "r²SCAN+D4", "program": "dft", "in_general": "The crystal is relaxed with density functional theory in a plane-wave PAW code, using r²SCAN+D4, with spin. That is r²SCAN, a meta-GGA functional, with the D4 correction for dispersion forces. DFT starts from a learned potential's guess (PET-MAD or PET-OMat) where that lies near the starting structure, and from the starting structure too where the guess goes far. A few collinear magnetic orders are tried wherever a moment survives, and the relaxation keeps the starting symmetry unless such an order lowers it. All this is at 0 K, for perfectly ordered crystals, without zero-point energy, spin–orbit coupling or a Hubbard U. D4 adds an attraction between pairs of atoms, whose strength goes by their elements, their numbers of neighbours and their estimated charges, and a term for triples. For many elements the pairs' strength can change abruptly with the number of neighbours, which put steps of up to 40 meV per atom in the energies of their measured crystals as we scaled the cells. Such steps turned up with Be, Na, Mg, K, Ca, Cr, Mn, Fe, Co, Ni, Rb, Sr, Tc, Ru, Pd, In, Sn, Cs, Ba, Eu, Re, Os, Tl and Pb, though seldom with some of them. Smaller ones, of up to about 7 meV per atom, also turned up with some of the other elements, most often Mo and W.", "caveats": ["Spin–orbit coupling, which is left out, may narrow this gap. In our tests on 207 iodides, pooled over methods from PBE and r²SCAN to hybrids and G₀W₀, it took 0.2 eV off the gap in the median, and up to 0.5."]}, "notes": ["The dispersion term of r²SCAN+D4 can change abruptly with an atom's number of neighbours. As we scaled measured crystals' cells, this put steps of up to 29 meV per atom in the energies of some with Mg. We didn't check this crystal or its elements' references for such a step. One could make its cell and energy wrong."], "values": {"volume_Å3_per_atom": 34.92, "density_g_per_cm3": 4.41, "formation_energy_eV_per_atom": -1.241, "band_gap_eV": 4.17, "least_direct_gap_eV": 4.55, "magnetic_order": "none"}, "structure": {"cell": {"a": 4.165, "c": 6.973}, "sites": [["Mg", "1a", 0, 0, 0], ["I", "2d", "1/3", "2/3", 0.239]], "relaxed_in": "r²SCAN+D4", "starting_structure": "a measured one from the Crystallography Open Database", "before_relaxation": {"space_group": "P-3m1", "cell": {"a": 4.154, "c": 6.862}, "sites": [["Mg", "1a", 0, 0, 0], ["I", "2d", "1/3", "2/3", 0.2424]]}}, "measured": ["Measured at 150 K: a = 4.154 Å and c = 6.862 Å (Brogan et al., Acta Crystallographica C, 2003; COD 2013551). The relaxed volume is 2.2% larger. In the measured cell, the relaxed fractional coordinates put every atom within 0.03 Å of its measured place."], "notes_on_the_results": {"notes": ["Relaxed MgI₂: space group P-3m1, 3 atoms in the primitive cell, 34.92 Å³ per atom, 4.41 g/cm³", "Neighbours: Mg has 6 I at 2.93 Å [MgI₆ octahedron]. I has 3 Mg at 2.93 Å.", "The strongest bonds, judged by their lengths, form layers, and the shortest contact between those is I–I at 4.36 Å.", "Formation energy: −1.241 eV per atom, from hcp Mg (space group P6_3/mmc) and solid I₂ (space group Cmce).", "Magnetism: no moments survive from a start with parallel spins.", "Band gap (r²SCAN+D4): 4.17 eV, indirect, from Γ to a point near k = (0, 0.47, 0.32). The least direct gap is 4.55 eV, at Γ. Spin–orbit coupling, which is left out, may narrow this gap. In our tests on 207 iodides, pooled over methods from PBE and r²SCAN to hybrids and G₀W₀, it took 0.2 eV off the gap in the median, and up to 0.5. Here k is in the reciprocal axes of the conventional cell."]}, "run_times": {"this_calculation": ["r²SCAN+D4 single point (3 atoms, 144 k-points, spin-polarised): 3 s on 4 vCPUs (AMD EPYC).", "r²SCAN+D4 relaxation, 2 runs (3 atoms): 4 s (144 k-points, 6 steps) and 4 s (450 k-points, 3 steps) on 4 vCPUs (AMD EPYC).", "r²SCAN+D4 single point with band energies, 3 runs (3 atoms, 144 k-points): from 2 s (bands at 11 k-points) to 4 s (bands at 70 k-points) on 4 vCPUs (AMD EPYC), summing to 9 s.", "Together these used 80 vCPU-seconds."]}}